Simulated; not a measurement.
{"formula": "C4H8ClF2NO2", "space_group": "P2_1/c", "property": "refractive index and optical absorption", "method": {"name": "r²SCAN+rVV10 by independent particles, moved to HSE06's gap, without excitons, local fields, phonons or spin–orbit coupling", "program": "dft", "known_error": "In our tests on three crystals of molecules or rare-gas atoms the refractive index was 6 to 9% too high, partly because their relaxed cells are denser than the measured ones."}, "notes": ["The onsets rest on HSE06's gap, which is too narrow in such crystals, and leave out excitons, which lower a real edge and so take back much of that error, or reverse it. In our two tests, that gap lay 0.3 and 0.4 eV above the measured edge of absorption.", "Coordinates of k are in the reciprocal axes of the conventional cell.", "The remaining notes are on the crystal's structure and ground state.", "In a crystal of molecules, the gap in r²SCAN+rVV10 was typically 35 to 45% narrower than by G₀W₀ in our tests."], "structure": {"cell": {"a": 4.658, "b": 15.775, "c": 8.844, "beta": 96.97}, "sites": [["C", "4e", 0.062, 0.1404, 0.0571], ["C", "4e", 0.172, 0.1942, 0.9358], ["C", "4e", 0.2895, 0.0941, 0.1612], ["C", "4e", 0.3232, 0.1458, 0.8218], ["H", "4e", -0.0133, 0.2275, 0.875], ["H", "4e", 0.0126, -0.0019, 0.2238], ["H", "4e", 0.0459, 0.0779, 0.3465], ["H", "4e", 0.314, 0.0095, 0.3428], ["H", "4e", 0.317, 0.243, 0.9886], ["H", "4e", 0.4111, 0.0523, 0.0949], ["H", "4e", 0.4353, 0.1398, 0.2224], ["H", "4e", 0.4365, 0.664, 0.8368], ["O", "4e", 0.3104, 0.0691, 0.803], ["O", "4e", 0.4743, 0.1968, 0.7442], ["N", "4e", 0.1579, 0.0423, 0.2739], ["Cl", "4e", 0.268, 0.6134, 0.0045], ["F", "4e", 0.0939, 0.6911, 0.3561], ["F", "4e", 0.1387, 0.5827, 0.5098]], "relaxed_in": "r²SCAN+rVV10", "starting_structure": "a measured one from the Crystallography Open Database"}, "values": {"refractive_index_at_long_wavelengths": 1.59, "electronic_permittivity": 2.53, "refractive_index_at_589_nm": 1.6, "refractive_index_at_589_nm_by_polarisation": {"at 42° from a": 1.54, "at 35° from c": 1.63, "along b": 1.64}, "birefringence_at_long_wavelengths": 0.092, "birefringence_at_589_nm": 0.098, "abbe_number": 63, "onset_of_direct_absorption_at_1_per_μm_eV": 6.31, "onset_above_band_gap_eV": 0.09, "onset_of_direct_absorption_at_10_per_μm_eV": 7.9, "direct_absorption_at_589_nm_per_μm": 0, "efficiency_of_an_ideal_solar_cell_0.5_μm_thick_by_direct_absorption_percent": 0.0}, "ground_state": {"method": "r²SCAN+rVV10", "program": "dft", "energy_above_hull_meV_per_atom": 147, "magnetic_order": "none"}, "notes_on_the_results": {"notes": ["Every transition is moved up by 1.07 eV, which makes the least direct gap 6.29 eV, as in HSE06. The band gap in HSE06 is 6.22 eV, and without phonons nothing is absorbed between the two.", "The transition across r²SCAN+rVV10's least direct gap, at the zone-boundary point k = (0.5, 0, 0), is weak: its Kane energy 2|p|²/m is 0.04 eV, as a mean over polarisations. The first transition at that point whose mean Kane energy is 1 eV or more lies 1.75 eV higher.", "Some polarisation reaches 1 per μm at 6.30 eV, and at 6.45 eV all of them do, a spread of 0.15 eV. The first polarisation lies along b and the last at 35° from c, 90° apart.", "Up to 13 eV, the mean ε₂, smoothed by 0.1 eV, has peaks of 0.33 at 6.6 eV, 3.2 at 8.2 eV, 2.5 at 9.9 eV and 2.5 at 11.8 eV.", "The remaining notes are on the crystal's structure and ground state.", "Its volume ends 5% smaller than in the measured structure from which it began. The calculation leaves out thermal and zero-point expansion."]}, "run_times": {"this_property": ["HSE06 single point with band energies (72 atoms, 8 k-points, bands at 4 k-points): 59 s on 16 vCPUs (Intel Xeon).", "r²SCAN+rVV10 single point with independent-particle optics (72 atoms, 36 k-points, 18-point k-mesh for the optics, 288 bands, k·p interpolation between the k-points): 88 s on 16 vCPUs (Intel Xeon).", "r²SCAN+rVV10 single point with independent-particle optics (72 atoms, 36 k-points, 1 k-point for the optics, 113 empty bands): 20 s on 16 vCPUs (AMD EPYC).", "Together these used 45 vCPU-minutes."]}}